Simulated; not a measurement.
{"formula": "CaGaSn", "space_group": "P6_3/mmc", "property": "surface energy and work function", "of": {"face": "(1 0 -1 0)", "termination": "half a plane of Ca, with GaSn at 1.29 Å beneath it as cut"}, "method": {"name": "r²SCAN on a slab", "program": "dft", "known_error": "In our r²SCAN tests, work functions were 0.2 eV too low on average and up to 0.7 (37 faces of 16 crystals), and five elements' mean surface energies within 21% of measurement; compounds' are untested."}, "notes": ["The surface stress is rough: in our test on one face of a metal, it went from 0.8 to 1.9 N/m with the mesh and the thickness.", "The cut leaves half of one plane on each side, and a face that ends in a whole plane can have very different values.", "The cut breaks 12.6 Ca–Sn (3.29 to 3.53 Å), 10.1 Ca–Ga (2.98 Å) and 5.0 Ga–Sn (2.74 Å) bonds per nm², for the two new faces together.", "The slab is bare and stoichiometric. A learned potential (PET-OMat) chose its cut and starting positions, from which r²SCAN relaxed it, with its middle held. A reconstruction may have been missed, and no other thickness was tried.", "The values leave out spin–orbit coupling."], "structure": {"cell": {"a": 4.468, "c": 17.753}, "sites": [["Ca", "2a", 0, 0, 0], ["Ca", "2b", 0, 0, 0.25], ["Ga", "4f", "1/3", "2/3", 0.1665], ["Sn", "4f", "1/3", "2/3", 0.6146]], "relaxed_in": "r²SCAN", "starting_structure": "a calculated one from the Materials Project", "slab": {"atoms": 36, "thickness_A": 11.6, "surface_cell": {"a": 4.47, "b": 17.75, "gamma": 90.0}}}, "values": {"surface_energy_J_per_m2": 0.95, "work_function_eV": 3.27, "tensile_surface_stress_averaged_over_directions_N_per_m": 1.3, "outer_atoms_move_out_from_slab_middle_A": {"Ca": {"least": -0.39, "greatest": -0.26}}}, "ground_state": {"method": "r²SCAN", "program": "dft", "energy_above_hull_meV_per_atom": 0, "magnetic_order": "none"}, "notes_on_the_results": {"notes": ["Another cut of this face gives 0.93 J/m²."]}, "run_times": {"this_property": ["The learned potential PET-OMat, first guess at the structure, which DFT may not use (12 atoms): 15 s on 4 vCPUs (AMD EPYC).", "The learned potential PET-OMat, screening and relaxations of candidate slabs, 3 runs (at most 112 atoms): from 31 s (1 face) to 5.2 min (14 faces) on 16 vCPUs (AMD EPYC), summing to 6.6 min.", "r²SCAN relaxation in a fixed cell, 4 runs (cell with vacuum): from 66 s (36 atoms, 27 k-points, 5 steps) to 2.2 min (48 atoms, 18 k-points, 7 steps) on 16 vCPUs (AMD EPYC), summing to 6.4 min.", "r²SCAN single point, 7 runs: from 41 s (24 atoms, 91 k-points, cell with vacuum) to 1.9 min (36 atoms, 52 k-points, cell with vacuum) on 16 vCPUs (AMD EPYC), summing to 7.9 min.", "r²SCAN single point with band energies (24 atoms, 91 k-points, bands at 26 k-points, cell with vacuum): 54 s on 16 vCPUs (AMD EPYC).", "Together these used 5.8 vCPU-hours.", "These runs were for 4 cuts of its faces together."]}}